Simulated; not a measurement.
{"formula": "Sm2Pd2Cd", "space_group": "P4/mbm", "property": "Bader charges", "method": {"name": "r²SCAN, with Bader's analysis of the density", "program": "our DFT code", "known_error": "In our tests on ten compounds of lanthanides with 4f in the core, our DFT code's charge on the lanthanide was 0.03 to 0.08 e higher than VASP's, and no other element's differed by more."}, "notes": ["A Bader charge is not an oxidation state: in a salt it's usually smaller, and in an alloy it also counts how the atoms share the space.", "Our own script averages the atoms' charges, and gives any maximum of the density on a bond between two like atoms of a non-metal or metalloid to those atoms.", "Electrons between the atoms, as in an electride, count as an atom's unless the density has a maximum there.", "The remaining notes are on the crystal's structure and ground state.", "Sm is calculated as trivalent, with its 4f electrons held in the core, so their moment and levels are left out. Its PAW file is pslibrary's, regenerated with an added f projector that was set by agreement with VASP."], "values": {"mean_charges_e": {"Sm": 1.5, "Pd": -1.27, "Cd": -0.46}, "mean_basin_volumes_Å3": {"Sm": 19.2, "Pd": 24.6, "Cd": 26.5}}, "structure": {"cell": {"a": 7.731, "c": 3.816}, "sites": [["Sm", "4g", 0.1738, 0.6738, 0], ["Pd", "4h", 0.3724, 0.8724, 0.5], ["Cd", "2b", 0, 0, 0.5]], "relaxed_in": "r²SCAN", "starting_structure": "a calculated one from the Materials Project"}, "ground_state": {"method": "r²SCAN", "program": "our DFT code", "energy_above_hull_meV_per_atom": 0, "magnetic_order_without_4f_moments": "none"}, "run_times": {"this_property": ["Our DFT code, r²SCAN single point with Bader charges (10 atoms, 400 k-points): 36 s on 4 vCPUs (AMD EPYC)."]}}